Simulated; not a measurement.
{"formula": "Ni2CuZn6", "space_group": "P-3m1", "property": "optical response and colour of a metal", "method": {"name": "r²SCAN", "program": "dft", "known_error": "In our tests on 21 metals, its reflectance near 633 nm missed the measured one by 4 percentage points in the median, but by 19 to 28 in copper, TiN and AuAl₂, and in an earlier test by 38 in VN."}, "notes": ["The spectrum is that of independent particles, without local fields or spin–orbit coupling. The free electrons' damping isn't calculated, but taken as 0.1 eV. The transitions between bands are smeared by 0.1 eV, and their lifetimes, which would smooth peaks and dips, are left out.", "A reflectance is a flat surface's at normal incidence, and the colour is that of its mirror reflection in daylight. They and ε are means over polarisations. The film is free-standing and has that mean ε, and the sunlight is AM1.5G. The sphere is far smaller than the wavelength, and a value for a range is a mean over photon energy. The dip is the lowest clear local minimum from 390 to 750 nm, and its place is only rough.", "The lowest plasmon is taken as the first energy at which ε₁ rises through zero with an ε₂ under 2, or under 5 if that zero is sharp. The strongest peak of energy loss can lie far higher. Over 8 eV ε₁ often grazes zero, so the plasmon can be many eV wide, and another zero could have counted. Its energy hasn't been tested against measurement."], "structure": {"cell": {"a": 4.115, "c": 7.667}, "sites": [["Ni", "2d", "1/3", "2/3", 0.232], ["Cu", "1a", 0, 0, 0], ["Zn", "2c", 0, 0, 0.3171], ["Zn", "2d", "1/3", "2/3", 0.563], ["Zn", "2d", "1/3", "2/3", 0.9003]], "relaxed_in": "r²SCAN", "starting_structure": "a calculated one from the Alexandria database"}, "values": {"unscreened_plasma_energy_of_free_electrons_eV": 7.44, "least_unscreened_plasma_energy_over_polarisations_eV": 7.25, "polarisation_of_plasmon_and_onset": "none, as they are those of the mean ε", "lowest_plasmon_eV": 13.22, "interband_onset_eV": null, "reflectance_percent": {"450 nm": 56, "550 nm": 40, "633 nm": 47, "650 nm": 52}, "permittivity_at_633_nm": {"ε1": -2.6, "ε2": 8.0}, "dip_in_reflectance": {"wavelength_nm": 570, "reflectance_percent": 38}, "interband_ε2": {"0.5 eV": 46, "0.75 eV": 20, "1 eV": 10, "1.25 eV": 6.5, "1.5 eV": 7.2, "2 eV": 7.6, "3 eV": 16, "5 eV": 8.5}, "plasmonic_quality_−ε1/ε2_at_633_nm": 0.33, "colour_CIELAB": {"L*": 71, "a*": 6, "b*": -14, "C*": 15}, "sunlight_absorbed_by_an_opaque_piece_percent": 31, "daylight_through_a_10_nm_film_percent": 36, "width_of_hyperbolic_range_eV": 0.0, "absorption_of_a_small_sphere_in_water_um2_per_um3": {"400 to 700 nm": 17, "700 to 1350 nm": 5.0}, "mean_interband_ε2_from_800_to_2500_nm": 14}, "ground_state": {"method": "r²SCAN", "program": "dft", "energy_above_hull_meV_per_atom": 52, "magnetic_order": "none"}, "notes_on_the_results": {"notes": ["The free electrons' plasma energy is 7.44 eV (7.5 across c and 7.2 along c). The mean ε₁ first rises through zero at 2.06 eV, but with an ε₂ of 8.7 that is too damped to count as a plasmon. The lowest zero that is sharp, or has little loss, is the plasmon at 13.22 eV.", "Up to 8 eV, the mean ε₂ of the transitions between bands has local peaks of 20 at 2.7 eV and 14 at 4.4 eV. It is already over 1 at 0.3 eV, the lowest energy that is looked at, so no onset is given. A clear window, in which it stays under 1 just above the plasmon, is looked for only where the plasmon lies under 5 eV.", "At 633 nm, depending on the polarisation, it reflects 48% across c and 44% along c, a contrast of 4 points.", "Between 0.5 and 5 eV, a small sphere of it in water absorbs with its most prominent peak at 3.88 eV, where its cross-section for each volume is 48 μm² per μm³ and ε is −1.8 + 7.8i for the polarisation that absorbs most. By 5 eV that cross-section has risen further, to 62. The sphere's plasmon needs ε₁ near −3.5 and a small ε₂.", "From 2.62 eV to 2.72 eV, ε₁ is negative for one polarisation and positive for another, and that is the widest of several such stretches. But to count as hyperbolic it has to be larger in size than ε₂ in both, and no such range is 0.05 eV wide. Within that stretch it comes nearest at 2.68 eV, where ε is −1.3 + 19i across c and 1.6 + 24i along c."]}, "run_times": {"this_property": ["r²SCAN single point with independent-particle optics (9 atoms, 648 k-points, 113 bands, k·p interpolation between the k-points): 95 s on 4 vCPUs (AMD EPYC)."]}}